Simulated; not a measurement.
{"material": "amorphous P₀.₈Ta₀.₂O₂.₅ on GaN", "family": "amorphous insulators on GaN and silicon carbide", "design": {"channel": "GaN", "host": "P", "guest": "Ta", "share": 0.2, "nitrogen": 0}, "what": "band alignment of amorphous P₀.₈Ta₀.₂O₂.₅ on GaN(0001)", "method": "The line-up is the mean of 10 stacks in r²SCAN, and the insulator's edges are the median of 6 vibrating cells in dielectric-dependent PBE0. All were quenched with the learned potential PET-MAD. The channel's edges are HSE06's, with spin–orbit coupling. The code is our DFT code, but for the channel's lattice and spin–orbit shift and the permittivity, which are VASP's. The interfaces are abrupt, with no interlayer. A stack has a gap if r²SCAN gives it over 0.3 eV at its one k-point. The others are averaged in, and the barriers are unsound if they are the majority. The optical permittivity is from r²SCAN in VASP.", "check_against_measurements": {"summary": "Barriers for holes were compared with 18 photoemission values from three groups, mostly of simple oxides on GaN. A change of insulator within one group's values was 0.63 eV off, against 1.03 eV for predicting no change, but among the metal oxides alone it was hardly better than predicting no change. Barriers for electrons failed the same check (1.6 eV off, no better than no change), and oxynitrides, the interface's own dipole and the other properties are unchecked.", "properties": {"barrier for holes": {"bar": "missed, with an error in a change of 0.63 eV, where 0.5 was allowed and predicting no change gives 1.03", "least_change_taken_as_resolved": "0.65 eV"}}, "failed": {"barrier for electrons": "an error in a change of 1.63 eV, against a bar of 0.50 and 1.60 for predicting no change"}}, "known_limit": "Against 12 measured cases on GaN and SiC, ten of this method's conduction edges were within about 0.8 eV, as often high as low. MgO's was about 3 eV too low, and that of an oxide of Al and Ti 1.5 eV too high. So a change in the barrier for electrons between insulators was no better than predicting none.", "caveats": ["By our own rule, a cell is partly crystallised if its cations' strongest Bragg peak is over half a perfect crystal's. Glassy ones have 0.15 to 0.4 of it, and some lie between.", "The hybrid's gaps of these glasses can miss those of real films by about 2 eV either way. Silica's is 9.9 eV against a measured 8.9 (Afanas'ev and Stesmans, 2000), and MgO's barriers on GaN are 2.3 eV for holes and 0.1 for electrons, against a measured 1.2 and 2.8 (Supardan and colleagues, 2019)."], "percent_of_stacks_with_a_gap": 70.0, "channel_gap_ev": 3.154, "values": {"electron_barrier_ev": 3.349, "hole_barrier_ev": 0.861, "insulator_gap_ev": 7.364, "density_g_cm3": 2.806, "optical_permittivity": 2.227}, "standard_errors_of_sampling": {"electron_barrier_ev": 0.275, "hole_barrier_ev": 0.224, "insulator_gap_ev": 0.316, "density_g_cm3": 0.081, "optical_permittivity": 0.051}, "partly_crystallised_but_counted_with_the_rest": {"stacks": "0 of 10", "cells_of_the_glass": "0 of 6"}, "definitions": "The barrier for holes is the channel's valence edge less the insulator's, and that for electrons is the insulator's conduction edge less the channel's. By our own rule, the glass's valence edge passes over one filled level for every 20 anions, which in oxides usually puts it 0.2 to 0.7 eV under the highest, and with nitrogen can put it further. Its conduction edge passes over up to as many empty levels that are spread over fewer than ten atoms.", "run_times": ["r²SCAN and HSE06 on the channel's crystal in our DFT code (4 atoms): 11 s on 16 vCPUs (Intel Xeon).", "melt, quench and vibrations of the glass with PET-MAD, 6 runs (105 atoms): 1,913 to 1,965 s each on 4 vCPUs (AMD EPYC).", "r²SCAN relaxation of the glass in our DFT code, 6 runs (105 atoms): 298 to 914 s each on 16 vCPUs (AMD EPYC, Intel Xeon).", "levels of the glass in our DFT code, once with HSE06 and twice with dielectric-dependent PBE0, 6 runs (105 atoms): 235 to 437 s each on 16 vCPUs (AMD EPYC, Intel Xeon).", "melt and quench of the insulator on the channel with PET-MAD, 10 runs (282 atoms): 1,233 to 5,911 s each on 16 vCPUs (AMD EPYC).", "r²SCAN relaxation of the stack in our DFT code, 10 runs (372 atoms): 541 to 1,121 s each on 16 vCPUs (AMD EPYC, Intel Xeon)."]}